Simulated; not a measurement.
{"formula": "WIr2Pt4", "space_group": "C2/m", "property": "Bader charges", "method": {"name": "r²SCAN, with Bader's analysis of the density", "program": "our DFT code", "known_error": "In our tests on over 100 crystals, our DFT code's and VASP's mean charges of an element differed by 0.01 e in the median, and by about 0.3 e at most, in perchlorates, where our DFT code's match a calculation with all the electrons."}, "notes": ["Sites are numbered by element in the order of the structure's list, and are given only where an element's atoms differ by 0.05 e or more.", "A Bader charge is not an oxidation state: in a salt it's usually smaller, and in an alloy it also counts how the atoms share the space.", "Our own script averages the atoms' charges, and gives any maximum of the density on a bond between two like atoms of a non-metal or metalloid to those atoms.", "Electrons between the atoms, as in an electride, count as an atom's unless the density has a maximum there.", "The values leave out spin–orbit coupling."], "structure": {"cell": {"a": 8.745, "b": 3.895, "c": 6.238, "beta": 99.03}, "sites": [["W", "2a", 0, 0, 0], ["Ir", "4i", 0.2885, 0, 0.8715], ["Pt", "4i", 0.1488, 0, 0.4188], ["Pt", "4i", 0.4355, 0, 0.2826]], "relaxed_in": "r²SCAN", "starting_structure": "a calculated one from the Alexandria database"}, "values": {"mean_charges_e": {"W": 1.41, "Ir": -0.22, "Pt": -0.24}, "charges_of_unlike_sites_e": {"Pt1": -0.21, "Pt2": -0.28}, "mean_basin_volumes_Å3": {"W": 12.1, "Ir": 15.2, "Pt": 15.6}}, "ground_state": {"method": "r²SCAN", "program": "our DFT code", "energy_above_hull_meV_per_atom": 62, "magnetic_order": "none"}, "run_times": {"this_property": ["Our DFT code, r²SCAN single point with Bader charges (7 atoms, 864 k-points): 10 s on 16 vCPUs (AMD EPYC)."]}}